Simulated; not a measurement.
{"material": "Fm-3m Fe₃Al(110) on P4₂/mnm IrO₂(100)", "family": "joints between two conductors", "design": {"substrate": "IrO2", "film": "Fe3Al", "fit": 1}, "method": "One abrupt interface between two stoichiometric slabs in vacuum, at 0 K, with the film strained to the substrate. Indices are on the axes of each space group's standard setting. Each crystal was relaxed beforehand in r²SCAN+rVV10 in VASP. The learned potential PET-MAD ranked its faces and endings, and with D3 chose the arrangement, and but for magnetic metals and some other magnets set the film's thinning and inner displacements and each slab's far face, which DFT holds as they are. r²SCAN+rVV10 in our DFT code (PAW, 480 eV, dipole correction) relaxed up to 6 Å on each side of the interface, and the same atoms of each slab alone, for up to three pairs of endings. The values are those of the pair with the highest work of separation less the cost of its two cuts, which is the potential's less what the bare slabs gain in DFT.", "check_against_measurements": {"summary": "The works were compared with published values for 30 pairs. The 6 pairs of solid elements, whose values rest on estimated surface energies, were 0.27 J/m² off (root mean square), but the 24 of a metal on a carbide, nitride or boride, mostly measured as liquid drops and then raised by 28% (the median by which the solid metals' calculated surface energies exceed their liquids' measured surface tensions), were 1.3 J/m² too high on average, and their differences hardly beat predicting none (1.15 against 1.26 J/m²). The work functions of 41 faces, nearly all of elements, were 0.31 eV off, and 0.11 eV too low on average. Works between other compounds, and the distance, are unchecked. About a fifth of the library was added after this comparison: most of its magnets, ordered alloys and semimetals, every crystal of over 24 atoms, and those with Pr, Nd or a noble gas.", "properties": {"work of separation": {"bar": "missed, with an error in a change of 1.18 J/m², against a bar of 0.45 and 1.44 for predicting no change", "least_change_taken_as_resolved": "1.45 J/m²"}, "contact potential": {"bar": "missed, with an error in a change of 0.41 eV, against a bar of 0.30 and 0.82 for predicting no change", "least_change_taken_as_resolved": "0.45 eV"}}}, "warnings": ["r²SCAN often makes a magnetic metal's moments too large, as it may Fe₃Al's.", "Nothing tests how far the two crystals would react in time, or whether this interface could be grown. Other faces, endings or oxygen contents can give very different values."], "caution": "Some of these results are doubtful; see the notes after them.", "substrate": {"formula": "IrO2", "space_group": "P4_2/mnm", "lattice_lengths_A": [4.47, 4.47, 3.159], "face": "(100)", "cells_in_the_ending": 1, "outer_planes_before_relaxing": "O, Ir at 0.9 Å, O at 1.7 Å, O at 2.2 Å", "on_the_relaxed_bare_face": "each element's outermost atom lies at a depth of 0.0 Å for O and 0.9 Å for Ir", "bare_work_function_eV": 6.18}, "film": {"formula": "Fe3Al", "space_group": "Fm-3m", "lattice_lengths_A": [5.755, 5.755, 5.755], "face": "(110)", "cells_in_the_ending": 1, "outer_planes_before_relaxing": "Fe₃Al, Fe₃Al at 2.0 Å", "on_the_relaxed_bare_face": "each element's outermost atom lies at a depth of 0.0 Å for Al and 0.5 Å for Fe", "note": "The lattice lengths are the unstrained crystal's, and the bare levels the strained film's.", "bare_work_function_eV": 4.72}, "fit": "2 cells of Fe₃Al(110) on 3 of IrO₂(100), with [001] along [01-1], in 42.4 Å² and 102 atoms; the film is strained by −4.9% and −4.9% in the plane and +5.4% along its normal", "values": {"work_of_separation_J_per_m2": 3.86, "shortest_distance_across_A": 1.78, "contact_potential_eV": -1.46}, "standard_errors": {}, "definitions": {"work_of_separation_J_per_m2": "The energy to part the interface into two relaxed slabs, with the film still strained.", "shortest_distance_across_A": "The shortest distance between an atom of the substrate and one of the film.", "contact_potential_eV": "The film's work function less the substrate's, on the bare faces that join."}, "search": ["the learned potential PET-MAD, with D3's dispersion, relaxed 32 placings, and has a work of separation of 4.77 J/m² for this one", "IrO₂ ends, before relaxing and in one cell of its face, in O, Ir at 0.9 Å, O at 1.7 Å, O at 2.2 Å", "Fe₃Al ends, before relaxing and in one cell of its face, in Fe₃Al, Fe₃Al at 2.0 Å", "the potential has no spin, and was given Cr in place of Fe", "in the search, magnetic Fe₃Al kept its bulk's structure throughout"], "other_endings": [], "bonding": "shortest distance across 1.78 Å (Al–O, the film's atom first); contacts within 1.17 times their covalent radii and 0.7 Å of both atoms' shortest: Al–O 4.7 per nm² at 1.78–1.81 Å, Fe–O 14.2 per nm² at 1.81–2.17 Å, Fe–Ir 9.4 per nm² at 2.51–2.67 Å", "magnetism": ["bulk Fe₃Al is ferromagnetic, with 2.6 µB on Fe and 7.3 µB for each formula unit, which came lowest from 10 collinear starts in VASP's r²SCAN before it was relaxed, by 131 meV for each magnetic atom; longer and non-collinear orders weren't tried, and the real crystal's may differ", "in our DFT code's spheres, which differ from VASP's, its magnetic atoms nearest the interface have 2.9 µB on Fe, against 2.6 µB on Fe at the bare face; inside the slab they have 2.4 to 2.6 µB on Fe", "with spins started as in the bulk, the joined cell has 84.8 µB, and its parts 86.9"], "moments_of_the_structures_atoms_bohr_magnetons": [-0.22, -0.28, -0.05, -0.04, -0.02, 0.0, 0.02, 0.05, 0.03, 0.03, 0.07, -0.02, -0.01, -0.09, -0.02, -0.02, 0.18, 0.04, -0.22, -0.28, -0.05, -0.04, -0.02, 0.01, 0.02, 0.05, 0.02, 0.03, 0.05, -0.04, -0.02, -0.13, -0.07, 0.05, 0.15, 0.16, -0.22, -0.28, -0.05, -0.04, -0.01, 0.0, 0.02, 0.04, 0.03, 0.03, 0.05, -0.04, -0.01, -0.21, -0.03, -0.12, -0.03, 0.04, 2.73, 2.69, 2.69, -0.12, 2.59, 2.43, 2.41, -0.09, 2.57, 2.4, 2.39, -0.09, 2.55, 2.38, 2.47, -0.09, 2.6, 2.28, 2.5, -0.09, 2.53, 2.34, 2.26, -0.02, 2.72, 2.69, 2.69, -0.12, 2.59, 2.41, 2.42, -0.09, 2.57, 2.4, 2.41, -0.09, 2.51, 2.44, 2.4, -0.09, 2.55, 2.34, 2.39, -0.09, 2.73, 2.53, 2.94, -0.03], "structure": {"cell_A": [[3.159, 4.47, 0.0], [-6.318, 4.47, 0.0], [0.0, 0.0, 38.4]], "symbols": "O Ir O O Ir O O Ir O O Ir O O Ir O O Ir O O Ir O O Ir O O Ir O O Ir O O Ir O O Ir O O Ir O O Ir O O Ir O O Ir O O Ir O O Ir O Fe Fe Fe Al Fe Fe Fe Al Fe Fe Fe Al Fe Fe Fe Al Fe Fe Fe Al Fe Fe Fe Al Fe Fe Fe Al Fe Fe Fe Al Fe Fe Fe Al Fe Fe Fe Al Fe Fe Fe Al Fe Fe Fe Al", "substrate_atoms": 54, "positions_from_the_learned_potential_A": [[-3.16, 6.13, 6.58], [-1.58, 6.67, 7.59], [-3.16, 7.59, 8.43], [-1.58, 5.36, 8.98], [-3.16, 4.48, 9.83], [-4.74, 3.61, 10.7], [-3.16, 5.85, 11.22], [-1.58, 6.71, 12.08], [-3.16, 7.56, 12.94], [-1.58, 5.32, 13.46], [-3.15, 4.47, 14.33], [-4.73, 3.6, 15.16], [-3.15, 5.83, 15.75], [-1.56, 6.76, 16.57], [-3.17, 7.64, 17.33], [-1.5, 5.54, 18.09], [-2.98, 4.62, 18.86], [-1.97, 7.48, 19.83], [-0.0, 1.66, 6.58], [-4.74, 6.67, 7.59], [-0.0, 3.12, 8.43], [-4.74, 5.36, 8.98], [0.0, 0.01, 9.83], [1.58, 3.61, 10.7], [-0.0, 1.38, 11.22], [1.58, 2.24, 12.08], [0.0, 3.09, 12.94], [-4.74, 5.32, 13.46], [-3.16, 8.93, 14.32], [1.57, 3.58, 15.17], [-0.0, 1.34, 15.73], [1.57, 2.23, 16.58], [-0.03, 3.14, 17.38], [-4.75, 5.35, 18.06], [-3.17, 8.92, 18.83], [1.54, 3.22, 19.67], [-0.0, 6.13, 6.58], [-1.58, 2.2, 7.59], [-3.16, 3.12, 8.43], [1.58, 5.36, 8.98], [0.0, 4.48, 9.83], [-1.58, 3.61, 10.7], [-0.0, 5.85, 11.22], [-1.58, 2.24, 12.08], [-3.16, 3.09, 12.94], [1.58, 5.32, 13.46], [-0.0, 4.46, 14.33], [-1.58, 3.59, 15.17], [-0.0, 5.83, 15.73], [-1.58, 2.22, 16.58], [-3.11, 3.2, 17.38], [1.6, 5.35, 18.01], [-0.16, 4.43, 18.88], [-2.21, 2.39, 19.98], [-2.63, 2.76, 31.82], [-0.26, 2.76, 31.82], [1.32, 5.0, 31.82], [-1.05, 5.0, 31.82], [0.53, 3.88, 29.67], [-0.26, 6.11, 29.67], [-1.84, 3.88, 29.67], [-1.05, 1.64, 29.67], [-2.63, 2.76, 27.53], [-0.26, 2.76, 27.53], [1.32, 5.0, 27.53], [-1.05, 5.0, 27.53], [0.53, 3.88, 25.38], [-0.26, 6.11, 25.38], [-1.84, 3.88, 25.38], [-1.05, 1.64, 25.38], [-2.63, 2.76, 23.24], [-0.26, 2.76, 23.24], [1.32, 5.0, 23.24], [-1.05, 5.0, 23.24], [0.53, 3.88, 21.1], [-0.26, 6.11, 21.1], [-1.84, 3.88, 21.1], [-1.05, 1.64, 21.1], [-5.79, 5.0, 31.82], [-3.42, 5.0, 31.82], [-1.84, 7.23, 31.82], [-4.21, 7.23, 31.82], [-2.63, 6.11, 29.67], [-3.42, 8.35, 29.67], [-5.0, 6.11, 29.67], [-4.21, 3.88, 29.67], [-5.79, 5.0, 27.53], [-3.42, 5.0, 27.53], [-1.84, 7.23, 27.53], [-4.21, 7.23, 27.53], [-2.63, 6.11, 25.38], [-3.42, 8.35, 25.38], [-5.0, 6.11, 25.38], [-4.21, 3.88, 25.38], [-5.79, 5.0, 23.24], [-3.42, 5.0, 23.24], [-1.84, 7.23, 23.24], [-4.21, 7.23, 23.24], [-2.63, 6.11, 21.1], [-3.42, 8.35, 21.1], [-5.0, 6.11, 21.1], [-4.21, 3.88, 21.1]], "relaxed_positions_A": [[-3.16, 6.13, 6.58], [-1.58, 6.67, 7.59], [-3.16, 7.59, 8.43], [-1.58, 5.36, 8.98], [-3.16, 4.48, 9.83], [-4.74, 3.61, 10.7], [-3.16, 5.85, 11.22], [-1.58, 6.71, 12.08], [-3.16, 7.56, 12.94], [-1.58, 5.32, 13.46], [-3.15, 4.47, 14.32], [-4.73, 3.61, 15.16], [-3.15, 5.85, 15.72], [-1.57, 6.75, 16.56], [-3.16, 7.64, 17.33], [-1.57, 5.5, 18.02], [-2.99, 4.57, 18.94], [-1.5, 7.89, 19.62], [-0.0, 1.66, 6.58], [-4.74, 6.67, 7.59], [-0.0, 3.12, 8.43], [-4.74, 5.36, 8.98], [0.0, 0.01, 9.83], [1.58, 3.61, 10.7], [-0.0, 1.38, 11.22], [1.58, 2.24, 12.08], [0.0, 3.09, 12.94], [-4.74, 5.32, 13.46], [-3.16, 8.94, 14.32], [1.58, 3.61, 15.14], [0.01, 1.36, 15.71], [1.57, 2.27, 16.54], [-0.03, 3.14, 17.37], [-4.74, 5.46, 18.07], [-3.14, 8.97, 18.84], [1.53, 3.55, 19.6], [-0.0, 6.13, 6.58], [-1.58, 2.2, 7.59], [-3.16, 3.12, 8.43], [1.58, 5.36, 8.98], [0.0, 4.48, 9.83], [-1.58, 3.61, 10.7], [-0.0, 5.85, 11.22], [-1.58, 2.24, 12.08], [-3.16, 3.09, 12.94], [1.58, 5.32, 13.46], [-0.0, 4.47, 14.32], [-1.58, 3.59, 15.17], [-0.0, 5.84, 15.72], [-1.57, 2.22, 16.57], [-3.11, 3.16, 17.39], [1.59, 5.33, 17.95], [-0.15, 4.54, 18.88], [-1.91, 2.13, 20.09], [-2.6, 2.68, 31.74], [-0.23, 2.68, 31.74], [1.35, 4.91, 31.74], [-1.02, 4.91, 31.74], [0.56, 3.79, 29.59], [-0.23, 6.03, 29.59], [-1.81, 3.79, 29.59], [-1.02, 1.56, 29.59], [-2.6, 2.68, 27.45], [-0.23, 2.68, 27.45], [1.35, 4.91, 27.45], [-1.02, 4.91, 27.45], [0.59, 3.78, 25.35], [-0.21, 6.0, 25.32], [-1.77, 3.79, 25.32], [-1.0, 1.53, 25.39], [-2.58, 2.63, 23.24], [-0.25, 2.6, 23.33], [1.48, 4.91, 23.23], [-0.92, 4.87, 23.19], [0.64, 3.69, 21.37], [-0.13, 5.93, 21.06], [-1.69, 3.74, 20.98], [-0.6, 1.49, 21.11], [-5.75, 4.91, 31.74], [-3.39, 4.91, 31.74], [-1.81, 7.15, 31.74], [-4.18, 7.15, 31.74], [-2.6, 6.03, 29.59], [-3.39, 8.26, 29.59], [-4.96, 6.03, 29.59], [-4.18, 3.79, 29.59], [-5.75, 4.91, 27.45], [-3.39, 4.91, 27.45], [-1.81, 7.15, 27.45], [-4.18, 7.15, 27.45], [-2.57, 6.02, 25.37], [-3.37, 8.23, 25.33], [-4.94, 6.01, 25.34], [-4.16, 3.76, 25.37], [-5.66, 4.85, 23.24], [-3.28, 4.87, 23.36], [-1.8, 7.09, 23.23], [-4.2, 7.04, 23.19], [-2.5, 5.93, 21.19], [-3.33, 8.14, 21.2], [-4.69, 6.16, 19.95], [-4.1, 3.91, 21.28]], "largest_force_eV_per_A": 0.052}, "notes_on_the_results": {"warnings": ["The joined cell has rearranged, moving an atom of O in IrO₂ by 1.6 Å, and another search could end elsewhere.", "The crystals have begun to react or mix, and the values include that. These atoms have lost at least half of their shortest bonds to their own crystal, and are bonded to the other: 1 O of IrO₂ (from Ir to Al)."]}, "run_times": ["structure search with the learned potential PET-MAD and D3 (102 atoms): 248 s on 16 vCPUs (AMD EPYC).", "r²SCAN+rVV10 relaxation of a slab in our DFT code, 5 runs (48 to 102 atoms): 42 to 2,840 s each on 16 vCPUs (AMD EPYC, Intel Xeon).", "r²SCAN+rVV10 single point of a slab in our DFT code (102 atoms): 243 s on 60 vCPUs (AMD EPYC).", "r²SCAN+rVV10 single point of a slab in our DFT code, 2 runs (48 to 54 atoms): 30 to 55 s each on 16 vCPUs (AMD EPYC)."]}